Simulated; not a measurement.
{"subject": "Segregation of S to the coincidence interface of Ir(111) with TiN(001)", "series": ["Guests at the coincidence interface of Ir(111) with TiN(001), in which the guest changes", "S at the interfaces of Ir (fcc), in which the other material or the faces that meet changes"], "method": "Plane-wave PAW r²SCAN, at a cutoff of 570 eV, with no spin–orbit coupling, zero-point energy or entropy. The periodic cell has 184 sites and one guest for every 1.02 nm² of the interface, 9.8 Å from its images. Its size is fixed, and its second interface, whose atoms are held, is 13.5 Å away across the Ir. The learned potential PET-MAD proposed forms at the interface from 112 starts. r²SCAN relaxed 13 of those forms, mostly the likeliest to be lowest. The perfect crystal, in a cell of 108 sites, was searched likewise. The starts had the guest both on sites and in holes, and an atom that it replaces goes to the perfect crystal. A guest beside a vacancy wasn't tried, and a large one may lie lower there. Nor was it tried on the sites of the TiN or inside that, where it may lie lower. Relaxations ran to 0.015 eV/Å, looser than the program's default, on 4 k-points with a Gaussian smearing of 0.25 eV. Each energy is a single point on 25 k-points, at a smearing of 0.15 eV, with a search for lower electronic states, extrapolated to no smearing. In those the program solves a few k-points and interpolates to the rest, which isn't its default, and the search's trials take a coarser mesh. The other cells' meshes are about as dense. The other methods are such single points on r²SCAN's lowest structures, scaled to their own volume of Ir: PBEsol (480 eV, lengths × 0.9959) and RPBE (480 eV, lengths × 1.011). Neighbours are an element's atoms up to 1.25 times as far as its nearest. A segregation energy is a form's energy less that of the guest's lowest form in the perfect crystal, so a negative one means that the interface binds it. Whether the guest would dissolve or precipitate isn't tested.", "known_errors": "In our tests on 6 cases at interfaces, twice the area moved the lowest segregation energy by 0.04 eV on average (8% of the mean size, and at most 0.11 eV), and the change in the work of separation by 0.07 eV on average (8% of the mean size, and at most 0.18 eV). Harder searches on other potentials found a form over 0.05 eV lower, in the bulk or at the interface, in none of 20 random cases, and on the faces in 4 of 20. None of those tests had a compound wire or SiO2. ", "lab_check": "Too few measurements could be compared to pass or fail our segregation energies at interfaces. Against the only one, a loosely measured enthalpy at Al's interface with Al₂O₃, r²SCAN bound the guest too weakly, by 57% of the measured size.", "clean_interface": {"method": "r²SCAN", "surface_cells_of_wire_and_partner": [16, 11], "angle_between_their_shortest_lattice_vectors_deg": 4.3, "wire_strain_percent": 0, "partner_principal_strains_percent": [3.6, 0.3], "wire_thickness_A": 13.5, "partner_thickness_A": 8.8, "wire_atoms_in_a_full_layer": 16, "wire_atoms_added_at_the_interface": 0, "wires_outer_layers": [{"atoms": 16, "spacing_from_the_partners_first_layer_A": 2.41}], "pairs_across_the_interface": {"Ir-N": {"shortest_A": 2.13, "within_2.54_A": {"pairs_per_nm2": 3.9, "mean_A": 2.17}}, "Ir-Ti": {"shortest_A": 2.52, "within_3.61_A": {"pairs_per_nm2": 42.0, "mean_A": 2.97}}}, "work_of_separation_J_m2": 2.15, "work_of_parting_one_layer_within_the_wire_J_m2": 4.03, "found_by": "learned potentials' searches over translations and the number of the wire's atoms, with the lowest forms relaxed in r²SCAN. The orientation and termination were chosen, and the interface was kept sharp."}, "in_the_perfect_crystal": [{"form": "in place of Ir", "r²SCAN": {"site_without_the_guest": {"neighbours": "12 Ir at a mean 2.72 Å", "Voronoi_volume_A3": 14.2}, "guest_off_that_site_A": 0.62, "guest_to_neighbours_A": {"Ir": [2.34, 2.34, 2.34, 2.35, 2.83, 2.83, 2.83, 2.83]}, "guest_Voronoi_volume_A3": 14.2, "largest_move_of_the_host_A": 0.05, "guest_Bader_charge_e": -0.19}}], "at_the_interface": [{"form": "in place of Ir, 1.2 Å from the plane", "such_places_per_nm2": 0.98, "r²SCAN": {"site_without_the_guest": {"neighbours": "2 Ti at a mean 2.84 Å, 9 Ir at a mean 2.72 Å and 2 N at a mean 3.08 Å", "Voronoi_volume_A3": 14.6}, "guest_off_that_site_A": 0.73, "guest_to_neighbours_A": {"Ir": [2.3, 2.31, 2.31, 2.79, 2.83], "Ti": [2.59], "N": [2.82, 3.24]}, "guest_Voronoi_volume_A3": 14.7, "largest_move_of_the_host_A": 0.29, "guest_Bader_charge_e": -0.38, "segregation_energy_eV": -1.45}}, {"form": "in place of Ir, 1.2 Å from the plane", "such_places_per_nm2": 0.98, "r²SCAN": {"site_without_the_guest": {"neighbours": "1 Ti at a mean 2.52 Å, 9 Ir at a mean 2.72 Å and 4 N at a mean 3.44 Å", "Voronoi_volume_A3": 14.8}, "guest_off_that_site_A": 0.6, "guest_to_neighbours_A": {"Ir": [2.28, 2.39, 2.41, 2.66, 2.83], "Ti": [2.58], "N": [2.98, 3.28, 3.46]}, "guest_Voronoi_volume_A3": 15.0, "largest_move_of_the_host_A": 0.14, "guest_Bader_charge_e": -0.45, "segregation_energy_eV": -1.42}}, {"form": "in place of Ir, 0.9 Å from the plane", "such_places_per_nm2": 0.98, "r²SCAN": {"site_without_the_guest": {"neighbours": "2 Ti at a mean 2.84 Å, 9 Ir at a mean 2.72 Å and 4 N at a mean 3.46 Å", "Voronoi_volume_A3": 14.7}, "guest_off_that_site_A": 0.76, "guest_to_neighbours_A": {"Ir": [2.26, 2.29, 2.75], "Ti": [2.47, 2.51], "N": [2.73, 2.8]}, "guest_Voronoi_volume_A3": 14.7, "largest_move_of_the_host_A": 0.15, "guest_Bader_charge_e": -0.53, "segregation_energy_eV": -1.42}}, {"form": "in place of Ir, 1.2 Å from the plane", "such_places_per_nm2": 0.98, "r²SCAN": {"site_without_the_guest": {"neighbours": "2 Ti at a mean 2.86 Å, 9 Ir at a mean 2.73 Å and 2 N at a mean 3.06 Å", "Voronoi_volume_A3": 14.7}, "guest_off_that_site_A": 0.53, "guest_to_neighbours_A": {"Ir": [2.32, 2.33, 2.35, 2.56, 2.87, 2.88], "N": [2.85], "Ti": [2.94, 3.38, 3.5]}, "guest_Voronoi_volume_A3": 14.8, "largest_move_of_the_host_A": 0.14, "guest_Bader_charge_e": -0.33, "segregation_energy_eV": -1.41}}, {"form": "in place of Ir, 0.8 Å from the plane", "such_places_per_nm2": 0.98, "r²SCAN": {"site_without_the_guest": {"neighbours": "2 Ti at a mean 2.85 Å, 9 Ir at a mean 2.71 Å and 4 N at a mean 3.46 Å", "Voronoi_volume_A3": 14.6}, "guest_off_that_site_A": 0.84, "guest_to_neighbours_A": {"Ir": [2.23, 2.26], "Ti": [2.42, 2.45], "N": [2.73, 2.77]}, "guest_Voronoi_volume_A3": 14.6, "largest_move_of_the_host_A": 0.15, "guest_Bader_charge_e": -0.54, "segregation_energy_eV": -1.34}}, {"form": "in place of Ir, 1.2 Å from the plane", "such_places_per_nm2": 0.98, "r²SCAN": {"site_without_the_guest": {"neighbours": "2 Ti at a mean 2.80 Å, 9 Ir at a mean 2.71 Å and 3 N at a mean 3.36 Å", "Voronoi_volume_A3": 14.5}, "guest_off_that_site_A": 0.74, "guest_to_neighbours_A": {"Ir": [2.31, 2.33, 2.39, 2.61, 2.86], "Ti": [2.57], "N": [3.08, 3.32, 3.35, 3.56]}, "guest_Voronoi_volume_A3": 15.0, "largest_move_of_the_host_A": 0.29, "guest_Bader_charge_e": -0.44, "segregation_energy_eV": -1.24}}, {"form": "in place of Ir, 2.7 Å from the plane (the roomiest site)", "such_places_per_nm2": 0.98, "r²SCAN": {"site_without_the_guest": {"neighbours": "12 Ir at a mean 2.76 Å", "Voronoi_volume_A3": 14.8}, "guest_off_that_site_A": 0.91, "guest_to_neighbours_A": {"Ir": [2.23, 2.28, 2.33, 2.46]}, "guest_Voronoi_volume_A3": 15.1, "largest_move_of_the_host_A": 0.26, "guest_Bader_charge_e": -0.24, "segregation_energy_eV": -0.94}}, {"form": "in place of Ir, 3.6 Å from the plane (the tightest site)", "such_places_per_nm2": 0.98, "r²SCAN": {"site_without_the_guest": {"neighbours": "12 Ir at a mean 2.71 Å", "Voronoi_volume_A3": 14.1}, "guest_off_that_site_A": 0.68, "guest_to_neighbours_A": {"Ir": [2.27, 2.28, 2.33, 2.65, 2.73, 2.78]}, "guest_Voronoi_volume_A3": 14.3, "largest_move_of_the_host_A": 0.16, "guest_Bader_charge_e": -0.21, "segregation_energy_eV": -0.44}}], "lowest_form": {"segregation_energy_eV": {"r²SCAN": -1.45, "PBEsol": -1.47, "RPBE": -1.35}, "agreement": "The methods agree on the sign. In r²SCAN, PBEsol and RPBE the interface binds the guest. They span 0.12 eV, or 8% of the largest."}, "cohesion": {"method": "The cell is parted between its two materials by 13 Å of vacuum, with a dipole correction, and relaxed. The change in the work of separation is the guest's energy on the faces less that in its lowest form at the interface (Rice and Wang's measure), so a positive one strengthens it and a negative one embrittles it. This is ideal brittle parting, with no plasticity, and it matters only as far as the guest gathers there. r²SCAN relaxed 4 of the potential's forms on the faces. The two materials stay joined at the cell's second interface.", "lab_check": "This sort missed its lab check, of the sign of a guest's effect on adhesion. With the guest in the lowest form that counted on either face, r²SCAN (in some cases r²SCAN+rVV10) had the right sign in 12 of 13 cases where it lowers a measured adhesion, and in 6 of 11 where it raises one (3 of 11 before we found values on oxides' faces unsound, and stopped counting them). With the guest kept on the wire's face those were 9 of 13 and 9 of 11. Most of the measurements are loose, and a bare face can be far more reactive than a real one.", "with_the_guest_on_the_face_of_the_wire": {"form": "added, 1.7 Å beyond the outermost plane of the face of Ir", "r²SCAN": {"guest_to_neighbours_A": {"Ir": [2.29, 2.29, 2.29]}, "largest_move_of_the_host_A": 0.09, "guest_Bader_charge_e": -0.25, "change_in_work_function_eV": -0.11, "segregation_energy_eV": -5.05}, "change_in_work_of_separation_eV_per_guest": {"r²SCAN": -3.59, "PBEsol": -3.37, "RPBE": -3.35}, "at_this_coverage": {"r²SCAN": {"J_m2": -0.56, "percent_of_the_clean_work": -26.1}}, "agreement": "The methods agree on the sign. In r²SCAN, PBEsol and RPBE it lowers the work of separation of the interface. They span 0.24 eV, or 7% of the largest."}, "with_the_guest_on_the_face_of_the_other_material": {"form": "added, 2.5 Å beyond the outermost plane of the face of TiN", "r²SCAN": {"guest_to_neighbours_A": {"Ti": [2.13]}, "largest_move_of_the_host_A": 0.58, "guest_Bader_charge_e": -0.89, "change_in_work_function_eV": 1.37, "segregation_energy_eV": -3.4}, "change_in_work_of_separation_eV_per_guest": {"r²SCAN": -1.95, "PBEsol": -1.13, "RPBE": -1.79}, "at_this_coverage": {"r²SCAN": {"J_m2": -0.31, "percent_of_the_clean_work": -14.2}}, "agreement": "The methods agree on the sign. In r²SCAN, PBEsol and RPBE it lowers the work of this parting, which isn't the easiest. They span 0.82 eV, or 42% of the largest."}}, "structure": {"about": "The lowest form at the interface, relaxed in r²SCAN, in Å, from the guest outwards. The interface is normal to z.", "cell": [[-2.719, 9.418, 0.0], [-10.875, 0.0, 0.0], [0.257, 1.397, 22.301]], "atoms": "S 0.00 0.00 0.00; Ir 1.36 1.81 0.40; Ir 1.12 0.11 -2.01; Ir -1.59 1.68 -0.07; Ti 0.90 -0.56 2.36; Ir 2.69 -0.67 0.28; N -1.15 -0.09 2.58; Ir -1.60 0.14 -2.33; Ir -2.93 -0.67 -0.14; Ir -0.21 -2.23 -2.26; Ir 1.10 -3.02 0.19; N 1.33 1.63 2.47; Ti -0.82 2.04 2.39; Ir -0.20 2.52 -2.21; Ir -1.61 -3.01 -0.11; Ti -1.59 -2.16 2.33; N 0.60 -2.65 2.33; Ti -3.22 0.42 2.17; Ir 2.50 -2.22 -2.16; N 3.06 -0.94 2.38; Ir -0.19 4.10 0.28; Ir 2.50 2.49 -2.23; Ir -2.90 -2.23 -2.34; Ir 3.98 1.76 -0.11; Ti 3.54 1.14 2.35; Ir 3.84 0.15 -2.23; Ir -2.92 2.51 -2.31; Ir -0.18 0.94 -4.44; Ir -4.22 1.70 -0.12; N -2.87 2.47 2.64; N 0.98 -0.53 4.49; Ti -1.16 -0.10 4.58; Ti 2.74 -3.09 2.30; N -3.58 -1.83 2.59; Ti 1.76 3.77 2.37; Ir 1.17 -1.42 -4.42; N -0.37 4.17 2.41; Ir 2.58 4.12 -0.10; Ir -4.28 0.15 -2.35; Ir 3.92 -3.00 -0.04; Ir -1.54 -1.42 -4.49; Ti 1.33 1.63 4.50; Ir -2.97 4.05 -0.09; N -0.76 2.05 4.57; Ir 1.17 -4.54 -2.15; Ir 2.49 0.92 -4.45; Ir -4.28 -2.98 -0.12; N -1.48 -2.24 4.52; Ti 0.61 -2.68 4.53; Ir 5.32 -0.64 -0.10; Ir -1.55 -4.57 -2.33; Ir -2.92 0.93 -4.50; N -1.86 -4.41 2.62; Ti 3.09 -0.97 4.47; N -3.22 0.32 4.63; Ir 1.16 3.28 -4.45; N 3.87 3.29 2.61; Ir -1.54 3.30 -4.44; N 3.47 1.17 4.49; Ti -2.53 4.66 2.34; Ir -0.18 -3.77 -4.47; Ti -2.85 2.52 4.59; N -5.30 0.78 2.60; Ti 5.30 -1.56 2.31; Ir 3.84 -1.41 -4.47; Ti -3.91 -4.09 2.17; Ti -3.57 -1.83 4.55; N 2.72 -3.09 4.48; Ti -4.92 2.89 2.15; N 1.73 3.74 4.50; Ir 5.22 -2.18 -2.33; Ti -0.38 4.19 4.52; Ir 2.52 -3.77 -4.44; Ir 3.86 -4.58 -2.23; Ir -4.29 -1.43 -4.52; Ti -1.86 -4.35 4.55; N 4.87 -3.59 2.57; Ir -2.92 -3.79 -4.53; Ir -5.64 2.50 -2.34; Ir -0.17 -0.63 -6.66; Ti 0.99 -0.54 6.62; Ir 3.85 3.28 -4.50; Ti 3.88 3.29 4.54; N -1.12 -0.09 6.74; N -2.47 4.62 4.52; N 1.35 1.61 6.62; Ir -5.63 4.08 -0.13; Ti -5.24 0.71 4.52; N 5.20 -1.40 4.49; Ir -1.53 1.72 -6.65; Ir -4.28 3.28 -4.52; Ir 1.17 1.71 -6.73; Ti -0.75 2.03 6.72; Ti -1.49 -2.23 6.66; N 0.64 -2.66 6.66; Ir 2.52 -0.64 -6.75; N -3.94 -3.97 4.60; Ir -5.67 0.93 -4.50; Ir -2.92 -0.64 -6.69; N 3.08 -0.96 6.61; N -4.93 2.89 4.64; Ir 1.18 -2.98 -6.68; Ir -1.55 -2.99 -6.68; Ti 4.84 -3.54 4.53; Ti -3.21 0.33 6.79; Ti 3.46 1.15 6.59; N -2.83 2.45 6.77; Ti 2.73 -3.06 6.61; Ti 1.72 3.80 6.63; Ir -0.18 4.08 -6.69; N -3.59 -1.84 6.72; Ir 5.21 -3.77 -4.50; N -0.36 4.20 6.66; Ir 3.86 1.71 -6.73; Ir -4.30 1.70 -6.69; Ir 2.51 4.07 -6.74; Ir -2.89 4.08 -6.65; Ir 3.87 -2.99 -6.74; Ir 6.59 -4.55 -2.34; N 3.85 3.32 6.68; Ti -2.44 4.66 6.66; Ir -4.30 -2.99 -6.70; Ir 5.21 -0.64 -6.72; Ti 5.20 -1.44 6.63; N -5.30 0.75 6.68; Ti -3.95 -3.98 6.71; Ti -4.93 2.90 6.74; N 1.02 -0.49 8.77; Ti -1.02 -0.26 8.86; Ir -1.54 0.15 -8.83; N 4.83 -3.53 6.68; N -1.46 -2.24 8.66; Ir 1.13 0.13 -9.00; Ti 1.44 1.67 8.82; N -0.67 2.13 8.84; Ir -0.19 -2.20 -8.85; Ir -0.22 2.49 -8.91; N 3.45 1.17 8.52; Ti 0.71 -2.76 8.86; Ti 3.10 -0.89 8.81; N -3.30 0.23 8.86; N 1.76 3.74 8.56; N -4.58 5.03 6.73; Ir -2.92 -2.22 -8.86; Ir -2.91 2.48 -8.81; Ir 2.50 -2.23 -9.02; Ir 2.53 2.50 -8.96; N 2.75 -3.04 8.75; Ir -5.66 4.06 -6.70; Ti -2.87 2.68 8.89; Ir 3.89 0.16 -8.97; Ti -3.70 -1.81 8.90; Ti -0.25 4.18 8.89; Ir -4.30 0.14 -8.91; Ir 1.16 -4.55 -8.86; Ir -1.55 -4.58 -8.82; N 5.15 -1.39 8.56; N -2.45 4.63 8.65; Ti 3.80 3.23 8.81; Ti 5.47 0.67 8.82; N -3.96 -4.03 8.80; N -4.97 2.82 8.81; Ir 5.24 -2.18 -8.95; Ti 4.80 -3.51 8.89; Ir 3.87 -4.57 -8.94; Ir -5.66 2.51 -8.94; Ir -4.28 -4.55 -8.91; Ir 1.44 -0.03 10.91; Ir -1.55 -1.42 -10.98; Ir 0.01 2.33 10.95; Ti -4.61 5.19 8.89; Ir -2.90 0.93 -10.98; Ir 2.53 0.96 -11.13; Ir 2.80 -2.40 10.95; Ir -3.95 -0.02 10.93; Ir -0.20 -3.78 -11.01; Ir -1.58 3.29 -11.07; Ir 1.16 3.31 -11.13; Ir 3.93 -1.41 -11.13; Ir -2.88 -3.78 -11.06; Ir -4.24 3.30 -11.01; Ir -5.37 2.36 10.89; Ir 4.14 4.74 10.94; Ir 5.29 -3.77 -11.11"}, "run_times": ["relaxations with the learned potential PET-MAD, which propose the guest's sites, 3 runs (108 to 184 atoms): 92 to 616 s each on 16 vCPUs (AMD EPYC).", "r²SCAN relaxation, 4 runs (108 to 109 atoms): 135 to 284 s each on 8 vCPUs (AMD EPYC).", "r²SCAN single point, with a search for lower electronic states, in the DFT code (108 atoms): 302 s on 16 vCPUs (AMD EPYC).", "r²SCAN single point, with a search for lower electronic states, in the DFT code, 13 runs (108 to 185 atoms): 52 to 113 s each on one H100.", "PBEsol stresses of the perfect crystal, for its lattice, in the DFT code (1 atoms): 5 s on 16 vCPUs (AMD EPYC).", "PBEsol single point, with a search for lower electronic states, in the DFT code (108 atoms): 154 s on 16 vCPUs (AMD EPYC).", "PBEsol single point, with a search for lower electronic states, in the DFT code, 3 runs (108 to 184 atoms): 21 to 39 s each on one H200.", "RPBE stresses of the perfect crystal, for its lattice, in the DFT code (1 atoms): 5 s on 16 vCPUs (AMD EPYC).", "RPBE single point, with a search for lower electronic states, in the DFT code (108 atoms): 244 s on 16 vCPUs (Intel Xeon).", "RPBE single point, with a search for lower electronic states, in the DFT code, 3 runs (108 to 184 atoms): 22 to 41 s each on one H200.", "r²SCAN relaxation, 2 runs (184 atoms): 15 to 22 s each on one H200.", "r²SCAN relaxation, 13 runs (184 to 185 atoms): 273 to 2,834 s each on 16 vCPUs (AMD EPYC, Intel Xeon).", "r²SCAN single point, with a search for lower electronic states, in the DFT code, 2 runs (184 atoms): 60 to 91 s each on one H200.", "r²SCAN relaxation, 8 runs (184 to 185 atoms): 17 to 36 s each on one H100.", "PBEsol single point, with a search for lower electronic states, in the DFT code, 4 runs (184 to 185 atoms): 36 to 46 s each on one H100.", "RPBE single point, with a search for lower electronic states, in the DFT code, 4 runs (184 to 185 atoms): 44 to 52 s each on one H100."]}